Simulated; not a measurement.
{"formula": "NiAl", "space_group": "C2/m", "property": "relaxed structure and formation energy", "method": {"name": "r²SCAN", "program": "dft", "known_error": "On alloys and other crystals with few anions or none in our tests, it missed measured formation enthalpies by 0.05 eV per atom and volumes by 1.5% on average. Its competing phases and elements may have used any of our builds. Put on one zero, their energies agreed within 0.13 meV per atom in nine of ten, but about one magnetic run in fifty ended in another state."}, "notes": ["A learned potential took the relaxation's first steps, and DFT finished it. No distortion of lower symmetry was looked for, except any that an order of spins or orbitals brings, so the crystal may be unstable against one.", "The hull is built from a list of measured and predicted phases of these elements, in the same method. Most of those were relaxed by a learned potential and then loosely by DFT, which in a few left the potential's cell as it was.", "In our tests the cohesive energies of 22 transition metals missed by 0.4 eV per atom on average, and a compound carries its elements' errors in proportion.", "The states at the Fermi level are averaged over about 0.1 eV.", "A label such as Ni1 counts that element's sites, in the structure's order.", "The formation energy is relative to ferromagnetic fcc Ni and fcc Al."], "structure": {"cell": {"a": 11.518, "b": 3.953, "c": 6.59, "beta": 122.67}, "sites": [["Ni", "2a", 0, 0, 0], ["Ni", "4i", 0.1017, 0, 0.4444], ["Ni", "4i", 0.2565, 0, 0.2806], ["Al", "2d", 0, 0.5, 0.5], ["Al", "4i", 0.1541, 0, 0.8519], ["Al", "4i", 0.372, 0, 0.7553]], "relaxed_in": "r²SCAN", "before_relaxation": {"source": "a calculated one from the Alexandria database", "space_group": "C2/m", "cell": {"a": 11.65, "b": 3.974, "c": 6.661, "beta": 122.6}, "sites": [["Ni", "2a", 0, 0, 0], ["Ni", "4i", 0.1018, 0, 0.4445], ["Ni", "4i", 0.2568, 0, 0.2791], ["Al", "2d", 0, 0.5, 0.5], ["Al", "4i", 0.1536, 0, 0.852], ["Al", "4i", 0.3719, 0, 0.7553]]}}, "values": {"formation_energy_eV_per_atom": -0.58, "energy_above_hull_meV_per_atom": 96, "cohesive_energy_eV_per_atom": 4.7, "band_gap_eV": 0.0, "states_at_fermi_level_per_eV_per_atom": 0.36, "unenhanced_sommerfeld_coefficient_mJ_per_K2_per_mol_of_atoms": 0.85, "density_g_per_cm3": 5.63, "volume_Å3_per_atom": 12.63, "magnetic_order": "none", "dimensions_of_bonding": 3, "is_polar": false, "nearest_neighbours_Å": {"Ni–Al": 2.36}, "neighbours": {"Ni1": "6 Al (2 at 2.44 and 4 at 2.47 Å) and 4 Ni at 2.50 Å", "Ni2": "7 Al at 2.41 to 2.65 Å and 5 Ni at 2.50 to 2.81 Å [distorted anticuboctahedron]", "Ni3": "7 Al at 2.36 to 2.66 Å and 4 Ni (1 at 2.50, 1 at 2.53 and 2 at 2.58 Å)", "Al1": "6 Ni (2 at 2.36 and 4 at 2.42 Å) and 6 Al (2 at 2.77 and 4 at 2.83 Å)", "Al2": "6 Ni at 2.40 to 2.59 Å and 5 Al (2 at 2.82, 2 at 2.83 and 1 at 2.90 Å)", "Al3": "8 Ni at 2.40 to 2.66 Å and 3 Al (1 at 2.77, 1 at 2.90 and 1 at 2.97 Å)"}, "lowest_mixture_of_other_formulas": [{"formula": "Ni3Al4", "space_group": "Ia-3d", "share_of_atoms": 0.636, "formation_energy_eV_per_atom": -0.654, "structure_is_from": "the Materials Project"}, {"formula": "Ni5Al3", "space_group": "Cmmm", "share_of_atoms": 0.364, "formation_energy_eV_per_atom": -0.559, "structure_is_from": "the Materials Project"}], "energy_above_that_mixture_meV_per_atom": 39}, "measured": ["Measured on NiAl (CsCl structure, Pm-3m): band gap 0 eV (metallic, no gap).", "Measured on NiAl (Pm-3m): density 5.86 g/cm³.", "Measured on NiAl (B2, Pm-3m): density 5.9 g/cm³.", "Measured on NiAl (cubic, Pm-3m): formation enthalpy -118.4 kJ/mol, or -0.6136 eV/atom (298 K).", "Measured on NiAl (CsCl type, Pm-3m): formation enthalpy -28.3 kcal/mol (298 K).", "Measured on NiAl (B2, Pm-3m): formation enthalpy -120 kJ/mol.", "Measured on AlNi (Pm-3m): volume 11.96 Å³/atom (diffraction)."], "notes_on_the_results": {"notes": ["The crystal lies 96 meV per atom above another structure of this formula, a measured one (COD 9008802) in space group Pm-3m. That structure has a formation energy of −0.676 eV per atom and 11.7 Å³ per atom, and is listed with 2 atoms in its primitive cell. On its own mesh of k-points, that structure's gap is zero in r²SCAN.", "No lower state came from starting with parallel spins."]}, "run_times": {"relaxation_and_ground_state": ["The learned potential PET-OMat, first guess at the structure, which DFT may not use (10 atoms): 8 s on 4 vCPUs (AMD EPYC).", "r²SCAN single point, 2 runs (10 atoms): 12 s (270 k-points, light settings) and 16 s (72 k-points, spin-polarised) on 4 vCPUs (Intel Xeon).", "r²SCAN single point, 3 runs (10 atoms): from 9 s to 13 s (both of those: 270 k-points, spin-polarised, light settings) on 16 vCPUs (Intel Xeon), summing to 34 s.", "r²SCAN relaxation, 2 runs (10 atoms, 5 steps): 11 s (288 k-points) and 30 s (735 k-points) on 16 vCPUs (Intel Xeon).", "r²SCAN single point with band energies (10 atoms, 360 k-points, bands at 482 k-points): 19 s on 16 vCPUs (Intel Xeon).", "Together these used 27 vCPU-minutes."]}}